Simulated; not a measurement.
{"formula": "C22H30O6S2", "space_group": "P-1", "property": "relaxed structure and formation energy", "method": {"name": "r²SCAN+rVV10", "program": "dft", "known_error": "On molecular and organic crystals with hydrogen in our tests, none with a Hubbard U, it put 14 formation energies 0.1 eV per atom below their measured enthalpies, and made volumes 5% too small, on average. Its competing phases and elements may have used any of our builds. Put on one zero, their energies agreed within 0.13 meV per atom in nine of ten, but about one magnetic run in fifty ended in another state."}, "notes": ["The hull is built from a list of measured and predicted phases of these elements, in the same method. Most of those were relaxed by a learned potential and then loosely by DFT, which in a few left the potential's cell as it was.", "The formation energy leaves out zero-point energy, which matters with so much hydrogen.", "The cohesive energy is relative to free atoms, and not to free molecules.", "An organic compound can lie far above the hull and still keep, since its bonds change only over high barriers.", "The groups are judged by their atoms' distances, and leave out bonds to metals.", "A label such as C1 counts that element's sites, in the structure's order.", "The formation energy is relative to graphite, H₂ molecules, O₂ molecules and orthorhombic S₈.", "Our list of phases has no other structure of this formula, so none was compared."], "caution": "Some of these results are doubtful; see the notes after them.", "structure": {"cell": {"a": 5.565, "b": 10.116, "c": 10.813, "alpha": 62.08, "beta": 85.21, "gamma": 77.13}, "sites": [["C", "2i", 0.0014, 0.188, 0.4754], ["C", "2i", 0.0676, 0.3624, 0.9942], ["C", "2i", 0.0619, 0.6945, 0.4702], ["C", "2i", 0.1386, 0.6093, 0.9315], ["C", "2i", 0.1546, 0.8629, 0.8707], ["C", "2i", 0.2129, 0.4712, 0.9235], ["C", "2i", 0.226, 0.2053, 0.383], ["C", "2i", 0.2627, 0.7372, 0.8598], ["C", "2i", 0.2731, 0.7227, 0.3684], ["C", "2i", 0.3455, 0.6042, 0.3153], ["C", "2i", 0.4683, 0.3494, 0.7985], ["H", "2i", 0.0325, 0.073, 0.5646], ["H", "2i", 0.101, 0.3023, 0.5827], ["H", "2i", 0.1072, 0.579, 0.5587], ["H", "2i", 0.1588, 0.8031, 0.5828], ["H", "2i", 0.2013, 0.3206, 0.2947], ["H", "2i", 0.1823, 0.5941, 0.2733], ["H", "2i", 0.2123, 0.9699, 0.8343], ["H", "2i", 0.2211, 0.8361, 0.2791], ["H", "2i", 0.2609, 0.1236, 0.3408], ["H", "2i", 0.2974, 0.3447, 0.759], ["H", "2i", 0.3912, 0.1867, 0.4421], ["H", "2i", 0.4306, 0.7277, 0.8039], ["H", "2i", 0.4221, 0.4913, 0.4006], ["H", "2i", 0.4341, 0.7261, 0.4182], ["H", "2i", 0.4582, 0.7625, 0.1142], ["O", "2i", 0.0664, 0.1582, 0.8996], ["O", "2i", 0.3321, 0.0774, 0.1053], ["O", "2i", 0.4135, 0.4631, 0.8476], ["S", "2i", 0.1068, 0.1675, 0.0253]], "relaxed_in": "r²SCAN+rVV10", "before_relaxation": {"source": "a measured one from the Crystallography Open Database", "space_group": "P-1", "cell": {"a": 5.715, "b": 10.217, "c": 11.026, "alpha": 63.9, "beta": 84.35, "gamma": 77.26}, "sites": [["C", "2i", 0.0009, 0.1887, 0.4786], ["C", "2i", 0.0657, 0.3635, 0.9948], ["C", "2i", 0.0669, 0.6964, 0.4648], ["C", "2i", 0.1394, 0.6052, 0.9342], ["C", "2i", 0.1592, 0.8542, 0.8771], ["C", "2i", 0.2116, 0.4678, 0.9271], ["C", "2i", 0.2193, 0.2082, 0.3861], ["C", "2i", 0.265, 0.7301, 0.8655], ["C", "2i", 0.2779, 0.7234, 0.367], ["C", "2i", 0.348, 0.6087, 0.3089], ["C", "2i", 0.4636, 0.3469, 0.8], ["H", "2i", 0.033, 0.0893, 0.554], ["H", "2i", 0.072, 0.3016, 0.582], ["H", "2i", 0.1081, 0.5972, 0.5396], ["H", "2i", 0.1358, 0.8056, 0.5718], ["H", "2i", 0.1905, 0.3069, 0.3119], ["H", "2i", 0.2059, 0.6015, 0.2709], ["H", "2i", 0.2166, 0.9435, 0.8377], ["H", "2i", 0.2366, 0.8227, 0.2924], ["H", "2i", 0.2483, 0.1343, 0.3508], ["H", "2i", 0.3171, 0.3455, 0.7618], ["H", "2i", 0.3584, 0.1959, 0.4368], ["H", "2i", 0.4086, 0.723, 0.8172], ["H", "2i", 0.4107, 0.5108, 0.3812], ["H", "2i", 0.4165, 0.7213, 0.4139], ["H", "2i", 0.4777, 0.7526, 0.1289], ["O", "2i", 0.0716, 0.1585, 0.9019], ["O", "2i", 0.3144, 0.0865, 0.1022], ["O", "2i", 0.4146, 0.4557, 0.8553], ["S", "2i", 0.102, 0.1718, 0.0239]]}}, "values": {"formation_energy_eV_per_atom": -0.22, "energy_above_hull_meV_per_atom": 197, "cohesive_energy_eV_per_atom": 4.6, "band_gap_eV": 2.0, "gap_is_direct": false, "least_direct_gap_eV": 2.07, "density_g_per_cm3": 1.44, "volume_Å3_per_atom": 8.74, "magnetic_order": "none", "covalent_groups_of_non_metals_per_formula_unit": {"C22H30O6S2": 1}, "dimensions_of_bonding": 0, "is_polar": false, "nearest_neighbours_Å": {"C–H": 1.08, "C–C": 1.33, "C–O": 1.34, "O–S": 1.44}, "neighbours": {"C1, C3, C9 and C10": "2 H at 1.09 to 1.10 Å (106 to 107° apart) and 2 C at 1.51 to 1.52 Å (C–C–C 110 to 113°)", "C2": "2 C at 1.40 Å (121° apart) and 1 S at 1.80 Å", "C4": "3 C (1 at 1.40, 1 at 1.41 and 1 at 1.46 Å)", "C5": "1 H at 1.08 Å, 1 C at 1.33 Å and 1 S at 1.75 Å (C–C–S 111°)", "C6": "1 O at 1.34 Å and 2 C at 1.40 and 1.41 Å", "C7": "3 H (2 at 1.09 and 1 at 1.10 Å) and 1 C at 1.52 Å", "C8": "1 H at 1.08 Å and 2 C at 1.33 and 1.46 Å (C–C–C 115°)", "C11": "2 H at 1.09 Å (109° apart), 1 O at 1.44 Å and 1 C at 1.51 Å (O–C–C 108°)", "H1, H2, H3, H4, H5, H6, H7, H8, H9, H10, H11, H12, H13, H14 and H15": "1 C at 1.08 to 1.10 Å", "O1 and O2": "1 S at 1.44 to 1.45 Å", "O3": "2 C at 1.34 and 1.44 Å (120° apart)", "S": "2 O at 1.44 and 1.45 Å (118° apart) and 2 C at 1.75 and 1.80 Å"}, "lowest_mixture_of_other_formulas": [{"formula": "CH4", "space_group": "I-43m", "share_of_atoms": 0.375, "formation_energy_eV_per_atom": -0.258, "structure_is_from": "the Materials Project"}, {"formula": "H2O", "space_group": "R-3", "share_of_atoms": 0.3, "formation_energy_eV_per_atom": -1.067, "structure_is_from": "the Materials Project"}, {"formula": "C", "share_of_atoms": 0.292}, {"formula": "S", "share_of_atoms": 0.033}], "energy_above_that_mixture_meV_per_atom": 197}, "measured": ["Measured at 223 K: a = 5.715 Å, b = 10.217 Å, c = 11.026 Å, α = 63.90°, β = 84.35° and γ = 77.26° (Pappenfus et al., The Journal of organic chemistry, 2014; COD 4029945). The relaxed volume is 7.0% smaller. In the measured cell, the relaxed fractional coordinates put every atom but H within 0.12 Å of its measured place, and every H within 0.26 Å. A measured place of H is often rough, above all where it was found with X-rays, which hardly see H and put it too near the atom that it is bonded to."], "notes_on_the_results": {"notes": ["DFT reaches this structure both by itself and after a learned potential has taken the relaxation's first steps. No distortion of lower symmetry was looked for, except any that an order of spins or orbitals brings, so the crystal may be unstable against one.", "Its volume ends 7% smaller than in the measured structure from which it began. The calculation leaves out thermal and zero-point expansion.", "The strongest bonds, judged by their lengths, form separate C₂₂H₃₀O₆S₂ groups, and the shortest contact between those is H–H at 2.18 Å. Between atoms other than H it is C–O at 3.08 Å.", "No moments survive from a start with parallel spins.", "The band gap is indirect, from the zone-boundary point k = (0, 0.5, 0) to the zone-boundary point k = (0.5, 0.5, 0.5). The least direct gap lies at the zone-boundary point k = (0, 0.5, 0.5). Here k is in the reciprocal axes of the conventional cell.", "In our tests on crystals of molecules, so narrow a gap in r²SCAN+rVV10 was typically 25 to 40% narrower than HSE06's, which may itself be too narrow."]}, "run_times": {"relaxation_and_ground_state": ["The learned potential PET-MAD, first guess at the structure, which DFT may not use (60 atoms): 40 s on 4 vCPUs (AMD EPYC).", "r²SCAN+rVV10 single point, 2 runs (60 atoms, 24 k-points, spin-polarised): 14 to 16 s each on 16 vCPUs (AMD EPYC).", "r²SCAN+rVV10 relaxation, 5 runs (60 atoms): from 12 s (24 k-points, 2 steps) to 43 s (24 k-points, 15 steps) on 16 vCPUs (AMD EPYC), summing to 1.9 min.", "r²SCAN+rVV10 single point with band energies, 2 runs (60 atoms, 24 k-points): 14 s (bands at 39 k-points) and 22 s (bands at 81 k-points) on 16 vCPUs (AMD EPYC).", "Together these used 51 vCPU-minutes."]}}